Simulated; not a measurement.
{"formula": "SrNiN3", "space_group": "C2/m", "property": "refractive index and optical absorption", "method": {"name": "r²SCAN by independent particles, moved to HSE06's gap, without excitons, local fields, phonons or spin–orbit coupling", "program": "dft"}, "notes": ["The onsets share the error of HSE06's gap. In our tests on eight compounds of Cr, Fe, Co or Ni without moments, HSE06's gap was always wider than the measured one, by 0.5 to 2.3 eV, about as much as it lay above plain r²SCAN's.", "Coordinates of k are in the reciprocal axes of the conventional cell."], "caution": "Some of these results are doubtful; see the notes after them.", "structure": {"cell": {"a": 11.387, "b": 4.079, "c": 7.509, "beta": 103.59}, "sites": [["Sr", "4i", 0.1753, 0, 0.3049], ["Ni", "4i", 0.4617, 0, 0.3515], ["N", "4i", 0.3531, 0, 0.9717], ["N", "4i", 0.375, 0, 0.5314], ["N", "4i", 0.3955, 0, 0.1268]], "relaxed_in": "r²SCAN", "starting_structure": "a calculated one from the Alexandria database"}, "values": {"refractive_index_at_long_wavelengths": 2.54, "electronic_permittivity": 6.45, "refractive_index_at_589_nm": 3.26, "refractive_index_at_589_nm_by_polarisation": {"along b": 2.34, "at 3° from a": 3.03, "nearly perpendicular to the ab plane": 4.16}, "birefringence_at_long_wavelengths": 1.324, "birefringence_at_589_nm": 1.813, "abbe_number": null, "onset_of_direct_absorption_at_1_per_μm_eV": 2.05, "onset_above_band_gap_eV": 0.46, "onset_of_direct_absorption_at_10_per_μm_eV": 2.24, "direct_absorption_at_589_nm_per_μm": 1.8, "efficiency_of_an_ideal_solar_cell_0.5_μm_thick_by_direct_absorption_percent": 18.1}, "ground_state": {"method": "r²SCAN", "program": "dft", "energy_above_hull_meV_per_atom": 58, "magnetic_order": "none"}, "notes_on_the_results": {"notes": ["The shift to HSE06's gap, of 1.22 eV, is probably set by d or f levels. It would then be false for the other transitions, and this spectrum far from the real one.", "Every transition is moved up by 1.22 eV, which makes the least direct gap 1.82 eV, as in HSE06. The band gap in HSE06 is 1.59 eV, and without phonons nothing is absorbed between the two.", "The transition across r²SCAN's least direct gap, at the zone-boundary point k = (1, 0, 0), is forbidden or nearly so: its Kane energy 2|p|²/m is under 0.01 eV. The first transition at that point whose mean Kane energy is 1 eV or more lies 1.86 eV higher.", "Some polarisation reaches 1 per μm at 1.83 eV, and at 2.13 eV all of them do, a spread of 0.30 eV. The first polarisation lies along b and the last nearly perpendicular to the ab plane, 90° apart. In between, the strongest absorption falls back to 0.83 per μm, at 1.97 eV.", "Up to 9 eV, the mean ε₂, smoothed by 0.1 eV, has 7 peaks, of which the lowest in energy and the most prominent are 4.8 at 2.4 eV, 8.4 at 3.1 eV, 8.7 at 4.0 eV and 10 at 4.7 eV.", "Light of 589 nm lies above the direct gap, so the index there is the real part of a complex one, which we haven't tested and which can change fast with the wavelength. The mean index doesn't rise from 656 nm to 486, where it is 2.97 and 2.85, so it has no Abbe number.", "Sunlight (AM1.5G) offers 25.9 mA/cm² above the band gap of 1.59 eV, of which a film 500 nm thick on a mirror, with no reflection at its front, absorbs 15.4 by direct transitions. With only the radiative loss of a perfect absorber with that gap, a film's efficiency would be 18.1%. That is as uncertain as the absorption near the edge.", "The shift exceeds the gap that it corrects, so the strength of the absorption near the edge is uncertain.", "The remaining notes are on the crystal's structure and ground state.", "At its size, the gap in r²SCAN is typically 20 to 40% too narrow, by our tests, and can be under half the real one."], "on_the_method": {"known_error": "In our test on pyrite, in which so large a shift was set by d levels, this method put the edge of absorption over 1 eV too high."}}, "run_times": {"this_property": ["HSE06 single point with band energies (10 atoms, 108 k-points, bands at 5 k-points): 19 s on 16 vCPUs (AMD EPYC).", "r²SCAN single point with independent-particle optics (10 atoms, 200 k-points, 100-point k-mesh for the optics, 98 bands, k·p interpolation between the k-points): 43 s on 4 vCPUs (AMD EPYC).", "r²SCAN single point with independent-particle optics (10 atoms, 200 k-points, 1 k-point for the optics, 34 empty bands): 24 s on 4 vCPUs (AMD EPYC).", "Together these used 9.5 vCPU-minutes."]}}